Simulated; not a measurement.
{"formula": "CuSi2P3", "space_group": "Imm2", "property": "electronic permittivity and Born charges", "method": {"name": "HSE06 perturbation theory, with the ions held, on the structure from r²SCAN", "program": "dft", "known_error": "In our tests of HSE06 on 19 crystals without moments, the electronic permittivity was typically 2% from the measured one, and at worst 35% too low."}, "notes": ["HSE06, or a U, can also open a gap in a crystal that is really a metal, and an insulator's response then doesn't apply to it.", "The structure's stability wasn't tested in HSE06."], "caution": "Some of these results are doubtful; see the notes after them.", "structure": {"cell": {"a": 3.682, "b": 11.032, "c": 5.273}, "sites": [["Cu", "2a", 0, 0, 0], ["Si", "4d", 0, 0.3367, 0.0096], ["P", "2b", 0, 0.5, 0.2522], ["P", "4d", 0, 0.1664, 0.2505]], "relaxed_in": "r²SCAN", "starting_structure": "a calculated one from the Alexandria database"}, "values": {"electronic_permittivity": null, "refractive_index": null, "principal_refractive_indices": null, "birefringence": null, "reflectance_below_the_gap": null, "electronic_polarisability_Å3_per_formula_unit": null, "electronic_permittivity_tensor": null, "born_charges_e": null}, "ground_state": {"method": "r²SCAN", "program": "dft", "energy_above_hull_meV_per_atom": 5, "magnetic_order": "none"}, "notes_on_the_results": {"notes": ["The numbers that follow are only as calculated, and are too unsure to count as results. In HSE06 the least direct gap is under our limit of 0.3 eV, below which the response to a field may not be converged.", "Electronic permittivity ε∞, with the ions held: 10.19 along a, 10.66 along b and 10.98 along c, with a mean of 10.61. Well below the gap and above the vibrations, the mean gives a refractive index of 3.257, and the birefringence is 0.121.", "Born charges in e, as means over directions: Cu +0.01 (principal values −0.33, +0.04 and +0.31), Si +2.18 (principal values +2.02, +2.13 and +2.39), P1 −1.51 (principal values −2.08, −1.50 and −0.96), P2 −1.43 (principal values −1.81, −1.73 and −0.73).", "The crystal has no gap in r²SCAN, and a separate run found one of 0.27 eV in HSE06.", "Where the gap without exact exchange is narrow or closed, as it is here, HSE06's electronic permittivity can be far off.", "The remaining notes are on the crystal's structure and ground state.", "The crystal lies 5 meV per atom above another structure of this formula, one from Alexandria in space group Cc.", "The ground state's bands, in r²SCAN, touch or overlap only slightly, and that functional can close a real gap."]}, "run_times": {"this_property": ["HSE06 single point (6 atoms, 64 k-points): 10 s on 16 vCPUs (AMD EPYC).", "HSE06 DFPT permittivity and Born charges with their ground state (6 atoms, 64 k-points): 6.5 min on 16 vCPUs (AMD EPYC).", "HSE06 DFPT permittivity and Born charges with their ground state (6 atoms, 384 k-points): 29 min on 32 vCPUs (AMD EPYC).", "Together these used 17 vCPU-hours."]}}